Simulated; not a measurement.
{"formula": "RbPd2S3", "space_group": "R-3m", "property": "orbital make-up of the electronic states", "method": {"name": "r²SCAN, with Löwdin's projections of the states", "program": "our DFT code", "known_error": "In our tests on 61 crystals, our DFT code and VASP agreed within 0.05 eV on a centre and 1 point on a share nine times in ten, but another choice of orbitals often changes a share by 10 to 60% of itself, and typically moves a centre by 0.1 eV, or by 0.3 for an early metal's d and 0.7 for a metal's p."}, "notes": ["Our DFT code projects the states on free atoms' orbitals, made orthogonal by Löwdin's method, and our own script averages over energy, so counts and shares are approximate.", "A shell's centre is the mean energy of the middle 80% of its filled states, over all its element's atoms, and its marks are the means around their 10% and 90% points. Its count includes its share of the bonds, so a formally empty shell has one too.", "Energies are from the valence-band top, and states are counted down to −12 eV, or −17 for Rb 4p and S 3p. A shell may have gaps between its marks, so its centre is a mean and needn't be a level. Weight in a distant band can pull a mark far out, and the centre too.", "The shares of the highest filled and the lowest empty state are means over any states that are degenerate with them. Those within 0.3 eV can differ, since a flatter band nearby can outweigh that state.", "The rest of the states lies in shells that aren't named, such as most elements' outer s, or in no orbital, as between the atoms. Most metals' empty p shells aren't projected on, so their neighbours' counts and shares take in part of that weight.", "These states are calculated without spin–orbit coupling, which would split Rb 4p.", "The remaining notes are on the crystal's structure and ground state.", "The gap in r²SCAN is typically 20 to 30% too narrow, by our tests."], "values": {"filled_shells": {"Rb 4p": {"electrons_per_atom": 6.0, "centre_eV": -10.8, "lower_mark_eV": -10.9, "upper_mark_eV": -10.7}, "Pd 4d": {"electrons_per_atom": 8.8, "centre_eV": -2.51, "lower_mark_eV": -4.8, "upper_mark_eV": -0.5}, "S 3p": {"electrons_per_atom": 4.6, "centre_eV": -2.6, "lower_mark_eV": -5.0, "upper_mark_eV": -0.3}}, "shares_within_0.3_eV_of_the_valence_band_top_percent": {"S 3p": 54, "Pd 4d": 41, "the rest": 5}, "shares_within_0.3_eV_of_the_conduction_band_bottom_percent": {"S 3p": 60, "Pd 4d": 32, "the rest": 8}, "shares_of_the_highest_filled_state_percent": {"S 3p": 61, "Pd 4d": 37, "the rest": 2}, "shares_of_the_lowest_empty_state_percent": {"S 3p": 56, "Pd 4d": 34, "the rest": 10}}, "structure": {"cell": {"a": 7.005, "c": 20.395}, "sites": [["Rb", "6c", 0, 0, 0.1942], ["Pd", "3a", 0, 0, 0], ["Pd", "9e", 0.5, 0, 0], ["S", "18h", 0.1633, 0.8367, 0.6068]], "relaxed_in": "r²SCAN", "starting_structure": "a calculated one from the Alexandria database"}, "ground_state": {"method": "r²SCAN", "program": "our DFT code", "energy_above_hull_meV_per_atom": 0, "magnetic_order": "none"}, "notes_on_the_results": {"notes": ["The highest energy at which Rb 4p holds most of the states is −10.68 eV, and the next band begins 4.90 eV above that."]}, "run_times": {"this_property": ["Our DFT code, r²SCAN single point with density of states (12 atoms, 5×5×5 k-mesh, 10×10×10 k-mesh for the density of states): 12 s on 16 vCPUs (AMD EPYC)."]}}